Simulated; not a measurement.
{"formula": "Y15C19", "space_group": "P4/mnc", "property": "electric field gradients and quadrupole couplings", "method": {"name": "r²SCAN", "program": "dft", "known_error": "In our tests on 74 crystals, 83 quadrupole couplings of various elements lay typically 10% from the measured ones, and within 25% four times in five, though small ones can be far off."}, "notes": ["The gradients are for atoms at rest. Vzz is the tensor's principal value of largest size. A site's number counts its element's sites in the structure's order."], "caution": "Some of these results are doubtful; see the notes after them.", "structure": {"cell": {"a": 8.182, "c": 15.456}, "sites": [["Y", "2a", 0, 0, 0], ["Y", "4e", 0, 0, 0.3302], ["Y", "8h", 0.2035, 0.4076, 0], ["Y", "16i", 0.0979, 0.7158, 0.15], ["C", "2b", 0, 0, 0.5], ["C", "4e", 0, 0, 0.163], ["C", "8g", 0.3493, 0.8493, 0.25], ["C", "8h", 0.102, 0.697, 0], ["C", "16i", 0.0961, 0.3026, 0.3276]], "relaxed_in": "r²SCAN", "starting_structure": "a calculated one from the Materials Project"}, "values": {"sites": {"Y1": {"Vzz_1e21_V_per_m2": -4.65, "asymmetry": 0.0}, "Y2": {"Vzz_1e21_V_per_m2": -7.19, "asymmetry": 0.0}, "Y3": {"Vzz_1e21_V_per_m2": 11.8, "asymmetry": 0.11}, "Y4": {"Vzz_1e21_V_per_m2": -6.6, "asymmetry": 0.57}, "C1": {"Vzz_1e21_V_per_m2": 0.9, "asymmetry": 0.0, "Vzz_axis": "along c (towards a neighbouring Y)"}, "C2": {"Vzz_1e21_V_per_m2": 0.28, "asymmetry": 0.0, "Vzz_axis": "along c (towards a neighbouring Y)"}, "C3": {"Vzz_1e21_V_per_m2": -4.22, "asymmetry": 0.05, "Vzz_axis": "towards a neighbouring C"}, "C4": {"Vzz_1e21_V_per_m2": -1.26, "asymmetry": 0.91, "Vzz_axis": "along c (towards a neighbouring Y)"}, "C5": {"Vzz_1e21_V_per_m2": -1.33, "asymmetry": 0.27, "Vzz_axis": "towards a neighbouring C"}}}, "ground_state": {"method": "r²SCAN", "program": "dft", "energy_above_hull_meV_per_atom": 4, "magnetic_order": "none"}, "notes_on_the_results": {"notes": ["By Löwdin's projections, C3's p orbital along the axis of Vzz holds 1.10 electrons, and the two across it 1.00 each on average; C4's p orbital along the axis of Vzz holds 1.18 electrons, and the two across it 1.13 each on average; C5's p orbital along the axis of Vzz holds 1.15 electrons, and the two across it 1.13 each on average. These counts move charge from anions to cations, so they compare only between sites with like neighbours, and to about 0.03 electron. In our tests an imbalance of under 0.2 electron followed the gradient poorly.", "At Y1, Y2, Y3 and Y4, a coarser mesh of k-points may change the gradient by up to a quarter, or by 0.04 × 10²¹ V/m² where it is small.", "Where the asymmetry is near 1, Vzz's sign and axis say little.", "The remaining notes are on the crystal's structure and ground state.", "The crystal's relaxation began in space group P-42_1c with 68 atoms in the primitive cell, and ended within 0.03 Å of the higher symmetry of space group P4/mnc."]}, "run_times": {"this_property": ["r²SCAN single point with electric field gradients, 2 runs (68 atoms): 25 s (75 k-points) and 39 s (100 k-points) on 16 vCPUs (AMD EPYC).", "r²SCAN single point (68 atoms, 100 k-points): 63 s on 16 vCPUs (AMD EPYC).", "Together these used 34 vCPU-minutes."]}}